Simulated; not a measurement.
{"material": "amorphous Sm₀.₆Ti₀.₄O₁.₇ on GaN", "family": "amorphous insulators on GaN and silicon carbide", "design": {"channel": "GaN", "host": "Sm", "guest": "Ti", "share": 0.4, "nitrogen": 0}, "what": "one cell of amorphous Sm₀.₆Ti₀.₄O₁.₇", "formula": "Sm22Ti15O63", "method": "Quenched from the melt with the learned potential PET-MAD, which also gave the vibrations, and relaxed with its cell in r²SCAN (our DFT code). The gap with vibrations is from one snapshot, so its difference from the gap at rest is noisy. A gap is at Γ. It passes over one filled level for every 20 anions, and up to as many empty ones that are spread over fewer than ten atoms. The optical permittivity is from r²SCAN in VASP.", "check_against_measurements": {"summary": "Barriers for holes were compared with 18 photoemission values from three groups, mostly of simple oxides on GaN. A change of insulator within one group's values was 0.63 eV off, against 1.03 eV for predicting no change, but among the metal oxides alone it was hardly better than predicting no change. Barriers for electrons failed the same check (1.6 eV off, no better than no change), and oxynitrides, the interface's own dipole and the other properties are unchecked.", "properties": {"barrier for holes": {"bar": "missed, with an error in a change of 0.63 eV, where 0.5 was allowed and predicting no change gives 1.03", "least_change_taken_as_resolved": "0.65 eV"}}, "failed": {"barrier for electrons": "an error in a change of 1.63 eV, against a bar of 0.50 and 1.60 for predicting no change"}}, "known_limit": "Against 12 measured cases on GaN and SiC, ten of this method's conduction edges were within about 0.8 eV, as often high as low. MgO's was about 3 eV too low, and that of an oxide of Al and Ti 1.5 eV too high. So a change in the barrier for electrons between insulators was no better than predicting none. Where our DFT code holds a lanthanide's 4f shell in the core, it uses pslibrary's PAW files with an added f projector. That projector was set by agreement with VASP, so a repeat in VASP isn't wholly independent.", "caveats": ["The learned potential treated Sm as Y. DFT has Sm with its 4f shell in the core, so the edges leave out any 4f levels.", "By our own rule, a cell is partly crystallised if its cations' strongest Bragg peak is over half a perfect crystal's. Glassy ones have 0.15 to 0.4 of it, and some lie between.", "The hybrid's gaps of these glasses can miss those of real films by about 2 eV either way. Silica's is 9.9 eV against a measured 8.9 (Afanas'ev and Stesmans, 2000), and MgO's barriers on GaN are 2.3 eV for holes and 0.1 for electrons, against a measured 1.2 and 2.8 (Supardan and colleagues, 2019)."], "quench_ps": 13.8, "partly_crystallised": false, "density_g_cm3": 5.562, "optical_permittivity_zz": 4.004, "gap_ev": {"r2scan": 3.691, "hse06": 4.818, "dielectric_dependent_pbe0": 5.583, "dielectric_dependent_pbe0_with_vibrations": 5.481}, "cations": {"Sm": {"anions_around": 6.773, "median_bond_angstrom": 2.372}, "Ti": {"anions_around": 5.0, "median_bond_angstrom": 1.89}}, "largest_force_left_ev_angstrom": 0.065, "structure_from_learned_potential": {"lattice_angstrom": [[11.272, 0.0, 0.0], [0.0, 11.272, 0.0], [0.0, 0.0, 11.272]], "sites_fractional": [["O", 0.7122, 0.5039, 0.6758], ["Sm", 0.1839, 0.7569, 0.3912], ["Sm", 0.4518, 0.7752, 0.5622], ["Sm", 0.0586, 0.2783, 0.0514], ["O", 0.5294, 0.5752, 0.4979], ["O", 0.0976, 0.5763, 0.421], ["O", 0.8931, 0.3558, 0.1138], ["Sm", 0.1743, 0.9952, 0.5865], ["Sm", 0.8984, 0.9812, 0.8288], ["Ti", 0.1614, 0.0013, 0.8865], ["O", 0.6676, 0.7535, 0.5864], ["O", 0.6181, 0.3934, 0.2388], ["Sm", 0.8492, 0.6126, 0.7825], ["Ti", 0.6058, 0.6116, 0.9937], ["O", 0.4442, 0.9975, 0.173], ["O", 0.2467, 0.7022, 0.2193], ["O", 0.1184, 0.118, 0.4083], ["O", 0.7253, 0.6702, 0.3681], ["Sm", 0.0882, 0.6113, 0.6149], ["O", 0.1942, 0.1542, 0.931], ["Ti", 0.6731, 0.8187, 0.3375], ["Sm", 0.8742, 0.8451, 0.5691], ["O", 0.3403, 0.1893, 0.2816], ["O", 0.7266, 0.445, 0.443], ["O", 0.7424, 0.0758, 0.9161], ["Ti", 0.0607, 0.0485, 0.2761], ["O", 0.5218, 0.9272, 0.9028], ["Ti", 0.3705, 0.501, 0.5155], ["O", 0.7694, 0.9907, 0.6748], ["Sm", 0.3469, 0.5742, 0.1276], ["O", 0.302, 0.8857, 0.4728], ["O", 0.2349, 0.6519, 0.9773], ["Ti", 0.956, 0.1516, 0.4749], ["O", 0.6965, 0.9241, 0.2072], ["O", 0.2615, 0.9262, 0.0083], ["O", 0.9118, 0.5173, 0.2621], ["O", 0.5043, 0.2225, 0.69], ["Sm", 0.3746, 0.7925, 0.9007], ["O", 0.4671, 0.7387, 0.7474], ["O", 0.9783, 0.2229, 0.6144], ["O", 0.5036, 0.3284, 0.4688], ["Ti", 0.0413, 0.4589, 0.3331], ["Ti", 0.8826, 0.5246, 0.0925], ["O", 0.0019, 0.4472, 0.6854], ["O", 0.274, 0.3651, 0.47], ["O", 0.8522, 0.8046, 0.7687], ["Sm", 0.8518, 0.3753, 0.5873], ["O", 0.5169, 0.4817, 0.9512], ["O", 0.6816, 0.3312, 0.9281], ["Sm", 0.5981, 0.0156, 0.0596], ["O", 0.1237, 0.1251, 0.153], ["O", 0.3978, 0.435, 0.6584], ["Ti", 0.3649, 0.2563, 0.5844], ["O", 0.9744, 0.005, 0.5269], ["O", 0.0766, 0.7992, 0.5592], ["O", 0.0197, 0.6304, 0.0778], ["O", 0.0582, 0.6522, 0.8038], ["O", 0.9082, 0.1036, 0.2897], ["O", 0.2778, 0.9434, 0.7732], ["Sm", 0.5715, 0.3989, 0.7593], ["O", 0.4002, 0.4894, 0.3267], ["O", 0.6799, 0.6759, 0.8718], ["O", 0.4751, 0.1615, 0.9825], ["O", 0.4828, 0.6983, 0.0538], ["O", 0.7308, 0.5766, 0.0937], ["Sm", 0.5491, 0.3206, 0.073], ["Ti", 0.7328, 0.0614, 0.3076], ["Sm", 0.0905, 0.2801, 0.7632], ["Ti", 0.0891, 0.5668, 0.9333], ["O", 0.7417, 0.2586, 0.7126], ["Sm", 0.4216, 0.0129, 0.3643], ["Ti", 0.5662, 0.4425, 0.3846], ["O", 0.0668, 0.0388, 0.7534], ["Sm", 0.318, 0.112, 0.0945], ["O", 0.7893, 0.1906, 0.4534], ["Sm", 0.1294, 0.7993, 0.0937], ["O", 0.3647, 0.3683, 0.1335], ["O", 0.6903, 0.1649, 0.1866], ["Sm", 0.7994, 0.3271, 0.2858], ["O", 0.5236, 0.9688, 0.6529], ["O", 0.2591, 0.2149, 0.698], ["Sm", 0.6496, 0.1112, 0.5869], ["O", 0.2901, 0.6384, 0.5435], ["O", 0.353, 0.1138, 0.5207], ["O", 0.1513, 0.385, 0.2313], ["O", 0.0887, 0.8884, 0.2674], ["O", 0.7706, 0.9188, 0.4173], ["O", 0.1352, 0.41, 0.926], ["Ti", 0.7136, 0.6109, 0.5245], ["O", 0.8752, 0.6317, 0.573], ["O", 0.9635, 0.3402, 0.4102], ["O", 0.5991, 0.0782, 0.3966], ["Sm", 0.4283, 0.0721, 0.792], ["Ti", 0.3055, 0.3419, 0.2909], ["Sm", 0.6405, 0.8477, 0.7619], ["O", 0.5235, 0.8346, 0.3838], ["O", 0.9157, 0.5083, 0.9316], ["O", 0.9445, 0.2212, 0.8919], ["O", 0.0336, 0.9242, 0.9607], ["Ti", 0.7819, 0.2261, 0.8682]]}, "structure_after_r2scan": {"lattice_angstrom": [[11.422, -0.033, -0.212], [-0.033, 11.222, 0.037], [-0.212, 0.037, 11.728]], "sites_fractional": [["O", 0.7118, 0.503, 0.6709], ["Sm", 0.174, 0.7583, 0.3916], ["Sm", 0.4515, 0.7761, 0.5634], ["Sm", 0.0441, 0.2804, 0.0419], ["O", 0.5289, 0.5721, 0.4975], ["O", 0.091, 0.5728, 0.4284], ["O", 0.8845, 0.3563, 0.1137], ["Sm", 0.1764, 0.0019, 0.5881], ["Sm", 0.8982, 0.99, 0.826], ["Ti", 0.1643, 0.9974, 0.8829], ["O", 0.6663, 0.7499, 0.5924], ["O", 0.6098, 0.3987, 0.2465], ["Sm", 0.8551, 0.6039, 0.7865], ["Ti", 0.6096, 0.6105, 0.9938], ["O", 0.44, 0.0029, 0.1688], ["O", 0.2537, 0.7067, 0.2268], ["O", 0.1141, 0.1189, 0.4031], ["O", 0.7363, 0.684, 0.3846], ["Sm", 0.0963, 0.6082, 0.6227], ["O", 0.1907, 0.1536, 0.9248], ["Ti", 0.6717, 0.8253, 0.3467], ["Sm", 0.8716, 0.8439, 0.5718], ["O", 0.3218, 0.1845, 0.2835], ["O", 0.7259, 0.4524, 0.4419], ["O", 0.7306, 0.0762, 0.9063], ["Ti", 0.0558, 0.0553, 0.272], ["O", 0.5195, 0.9216, 0.9016], ["Ti", 0.3709, 0.5003, 0.5077], ["O", 0.7683, 0.9897, 0.6709], ["Sm", 0.3598, 0.578, 0.1396], ["O", 0.2982, 0.8872, 0.4742], ["O", 0.239, 0.649, 0.9909], ["Ti", 0.9571, 0.1504, 0.4686], ["O", 0.6965, 0.9258, 0.2183], ["O", 0.2655, 0.9297, 0.0025], ["O", 0.9199, 0.5182, 0.2554], ["O", 0.5027, 0.2287, 0.6915], ["Sm", 0.3713, 0.7845, 0.8957], ["O", 0.4664, 0.7276, 0.7475], ["O", 0.9887, 0.2218, 0.6027], ["O", 0.5111, 0.3245, 0.4753], ["Ti", 0.0446, 0.458, 0.3342], ["Ti", 0.8877, 0.5247, 0.0916], ["O", 0.9991, 0.4442, 0.6946], ["O", 0.2804, 0.36, 0.4639], ["O", 0.8542, 0.8019, 0.7708], ["Sm", 0.8523, 0.3722, 0.5847], ["O", 0.5148, 0.485, 0.9553], ["O", 0.6796, 0.3353, 0.9172], ["Sm", 0.5945, 0.0081, 0.0619], ["O", 0.1129, 0.1263, 0.1477], ["O", 0.3906, 0.4359, 0.6494], ["Ti", 0.3676, 0.2564, 0.5824], ["O", 0.9763, 0.0048, 0.5235], ["O", 0.0785, 0.7981, 0.5665], ["O", 0.0239, 0.6305, 0.0776], ["O", 0.0675, 0.6463, 0.8133], ["O", 0.9046, 0.1036, 0.2905], ["O", 0.2747, 0.9391, 0.7742], ["Sm", 0.5644, 0.4154, 0.7582], ["O", 0.4013, 0.4855, 0.3315], ["O", 0.6799, 0.6626, 0.8707], ["O", 0.4757, 0.162, 0.9816], ["O", 0.4958, 0.7029, 0.0541], ["O", 0.7339, 0.5677, 0.0906], ["Sm", 0.5591, 0.3208, 0.073], ["Ti", 0.7279, 0.0682, 0.3102], ["Sm", 0.0953, 0.2687, 0.7635], ["Ti", 0.0961, 0.564, 0.9416], ["O", 0.7426, 0.254, 0.7084], ["Sm", 0.414, 0.0108, 0.3581], ["Ti", 0.5656, 0.4395, 0.3906], ["O", 0.068, 0.0455, 0.7532], ["Sm", 0.3141, 0.128, 0.0919], ["O", 0.791, 0.1914, 0.448], ["Sm", 0.1341, 0.8044, 0.0944], ["O", 0.3685, 0.3585, 0.141], ["O", 0.6879, 0.1686, 0.1856], ["Sm", 0.7976, 0.3359, 0.2854], ["O", 0.5201, 0.966, 0.6558], ["O", 0.2611, 0.2003, 0.6856], ["Sm", 0.6407, 0.1117, 0.5802], ["O", 0.2909, 0.6355, 0.535], ["O", 0.3695, 0.1169, 0.5171], ["O", 0.1547, 0.3918, 0.2366], ["O", 0.0856, 0.8951, 0.2632], ["O", 0.7581, 0.9327, 0.4274], ["O", 0.1424, 0.4085, 0.9292], ["Ti", 0.715, 0.6111, 0.5304], ["O", 0.8753, 0.6266, 0.5807], ["O", 0.966, 0.3421, 0.4072], ["O", 0.594, 0.087, 0.3858], ["Sm", 0.4281, 0.0759, 0.7953], ["Ti", 0.304, 0.3404, 0.2906], ["Sm", 0.6431, 0.8454, 0.7669], ["O", 0.5227, 0.8329, 0.3853], ["O", 0.9274, 0.4975, 0.9404], ["O", 0.9351, 0.2159, 0.8847], ["O", 0.0397, 0.922, 0.9508], ["Ti", 0.7723, 0.2259, 0.8598]]}, "run_times": ["r²SCAN and HSE06 on the channel's crystal in our DFT code (4 atoms): 11 s on 16 vCPUs (Intel Xeon).", "melt, quench and vibrations of the glass with PET-MAD, 6 runs (100 atoms): 1,470 to 1,981 s each on 4 vCPUs (AMD EPYC).", "r²SCAN relaxation of the glass in our DFT code, 6 runs (100 atoms): 334 to 703 s each on 16 vCPUs (Intel Xeon).", "levels of the glass in our DFT code, once with HSE06 and twice with dielectric-dependent PBE0, 6 runs (100 atoms): 313 to 449 s each on 16 vCPUs (AMD EPYC, Intel Xeon).", "melt and quench of the insulator on the channel with PET-MAD, 10 runs (285 atoms): 716 to 1,649 s each on 16 vCPUs (AMD EPYC, Intel Xeon).", "r²SCAN relaxation of the stack in our DFT code, 10 runs (375 atoms): 560 to 1,437 s each on 16 vCPUs (AMD EPYC, Intel Xeon)."]}